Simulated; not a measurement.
{"formula": "CdSbP", "space_group": "C2", "property": "point defect", "of": {"defect": "Se on P's site"}, "method": {"name": "DD-RSH-CAM supercell at one k-point, with the atoms held where r²SCAN+rVV10 left them after a search in PBEsol, and corrected for its size", "program": "VASP 6.6.1, with our DFT code for the band gap and the permittivities, and pydefect 0.10.1 for the correction", "known_error": "Seventeen donors' levels were 0.19 eV from measured ones on average, but the six deeper than 0.1 eV were 0.4 off and the worst 1.7."}, "notes": ["Charges from +1 to −1 were calculated, in a supercell of 48 atoms whose images lie 11.5 Å apart. There, at one mean-value k-point, away from Γ, VASP relaxed eleven defect structures with PBEsol, and then, with r²SCAN+rVV10, the best at each charge that the defect held. A relaxation stops, often at its first step in the second functional, once it is predicted to gain under 4 meV more in the first or 8 meV in the second, and that gain is counted. One that runs out of steps may have up to 50 meV left. The size correction (after Kumagai and Oba) uses a static permittivity of 19 to 24 by axis.", "VASP then ran DD-RSH-CAM on four of the defect's structures and on the perfect cell, with the atoms held. Those are the states that were stable in r²SCAN or might become so, and the hybrid hasn't tested any other charge. The valence-band top is the perfect cell's highest level, moved by r²SCAN's step from its k-point to the true top, and the gap of 0.7 eV is DD-RSH-CAM's by our DFT code. These values leave out spin–orbit coupling, which hardly changes the ground state's gap. DD-RSH-CAM's share of exact exchange falls from 100% at short range to 6% at long range, which is the inverse of the crystal's electronic permittivity, and is half way between at 0.4 Å.", "Only the nearest neighbours are listed, so longer bonds may be left out.", "A shallow level's depth isn't the hybrid's own, since the model takes its mass and permittivity from the study in r²SCAN."], "caution": "The crystal's structure or ground state is in some doubt; see the notes after the results.", "structure": {"cell": {"a": 4.75, "b": 11.494, "c": 6.212, "beta": 111.72}, "sites": [["Cd", "2a", 0, 0, 0], ["Cd", "2b", 0, 0.3053, 0.5], ["Sb", "4c", 0.0273, 0.6653, 0.7815], ["P", "4c", 0.1934, 0.358, 0.1681]], "relaxed_in": "r²SCAN+rVV10", "starting_structure": "a calculated one from the Alexandria database"}, "values": {"host_band_gap_eV": 0.65, "stable_charges": [1, 0], "transition_levels": [{"charges": "+1/0", "above_valence_band_eV": 0.65, "below_conduction_band_eV": 0.0, "kind": "shallow donor"}]}, "ground_state": {"method": "r²SCAN+rVV10", "program": "our DFT code", "energy_above_hull_meV_per_atom": 64, "magnetic_order": "none"}, "repeats": [{"of": "the study of a defect in DD-RSH-CAM", "report": ["Our DFT code repeated one DD-RSH-CAM run for each charge that counts, on the structure that was picked from VASP's runs, with its own PAW files. Counting from the valence-band top, it has (+1/0) shallow, under 0.01 eV from the conduction-band bottom by a hydrogen-like model (shallow, under 0.01 eV from the conduction-band bottom by a hydrogen-like model). VASP's values are in brackets. Any hydrogen-like estimate comes from our DFT code's own mass. The gap, the step from the supercell's k-point to the true valence-band top and the permittivity weren't repeated. Our DFT code's orbitals weren't examined, so VASP's runs decide which states count. A shallow level is a hydrogen-like estimate, and the search for a deeper state wasn't repeated.", "VASP finds no acceptor level, and the states that our DFT code repeated give none."], "run_times": {"this_calculation": ["Our DFT code, DD-RSH-CAM single point, 4 runs (48 atoms, 1 k-point): from 5.4 min (charged cell) to 17 min (spin-polarised) on 16 vCPUs (Intel Xeon), summing to 35 min.", "pydefect, finite-size charge corrections, 2 runs: 3 s each on 4 vCPUs (AMD EPYC).", "Our DFT code, r²SCAN+rVV10 single point with band energies (6 atoms, 180 k-points, bands at 26 k-points): 20 s on 4 vCPUs (Intel Xeon).", "Together these used 9.4 vCPU-hours."]}}], "notes_on_the_results": {"notes": ["As the Fermi level rises through the gap, the defect's charge goes from +1 to 0. (+1/0) is shallow: no deeper state of its electron was found, and a hydrogen-like model with a calculated band mass of 0.24 free-electron masses binds it by under 0.01 eV. No negative state was found to be stable in the gap (though the crossing (+1/−1) lies only 0.39 eV inside the conduction band).", "Counting from the valence-band top, the study from r²SCAN+rVV10's energies, in HSE06's gap of 0.7 eV, has (+1/0) shallow, under 0.01 eV from the conduction-band bottom by a hydrogen-like model.", "At a charge of +1, it has 1 P at 2.33 Å and 1 Sb at 2.67 Å, where P had 1 P at 2.21 Å, 1 Sb at 2.54 Å and 2 Cd at 2.62 to 2.65 Å (of which 2 Cd are now 2.89 to 2.92 Å away).", "The remaining notes are on the crystal's structure and ground state.", "In r²SCAN+rVV10, a gap as narrow as this crystal's is often half the real one, or less."]}, "run_times": {"this_property": ["Our DFT code, r²SCAN DFPT permittivity and Born charges with their ground state (6 atoms, 160 k-points, 1,089-point k-mesh for the density and further k-points of its own for the field's response): 2.4 min on 16 vCPUs (Intel Xeon).", "Our DFT code, RPA@r²SCAN dielectric matrix at one q-point with its ground state (6 atoms, 3 k-points, 657 empty bands, 150 eV screening cutoff): 13 s on 16 vCPUs (Intel Xeon).", "Our DFT code, DD-RSH-CAM single point (6 atoms, 108 k-points): 71 s on 16 vCPUs (Intel Xeon).", "Our DFT code, DD-RSH-CAM's screened stand-in single point with band energies (6 atoms, 108 k-points, bands at 7 k-points): 72 s on 16 vCPUs (AMD EPYC).", "Our DFT code, r²SCAN single point, 2 runs (6 atoms): 9 s (60 k-points) and 45 s (240 k-points) on 4 vCPUs.", "Our DFT code, r²SCAN single point with band energies, 4 runs (6 atoms, 160 k-points): from 8 s (bands at 20 k-points) to 34 s (bands at 244 k-points) on 4 vCPUs (Intel Xeon), summing to 75 s.", "Our DFT code, HSE06 single point with band energies (6 atoms, 108 k-points, bands at 7 k-points): 2.8 min on 16 vCPUs (Intel Xeon).", "Our DFT code, r²SCAN single point with band energies (6 atoms, 180 k-points, bands at 4 k-points): 12 s on 4 vCPUs (Intel Xeon).", "Our DFT code, r²SCAN DFPT Γ-point phonons, permittivity and Born charges with their ground state (6 atoms, 160 k-points, 1,089-point k-mesh for the density and further k-points of its own for the field's response): 6.4 min on 16 vCPUs (Intel Xeon).", "pydefect, finite-size charge corrections, 12 runs: 2 s each on 4 vCPUs, summing to 24 s.", "Its runs, timed or not, include those on the perfect crystal, and the semilocal search for the defect's structures."]}}